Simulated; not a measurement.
{"formula": "Ca2Bi2O5", "space_group": "P-1", "property": "Bader charges", "method": {"name": "r²SCAN, with Bader's analysis of the density", "program": "our DFT code", "known_error": "In our tests on over 100 crystals, our DFT code's and VASP's mean charges of an element differed by 0.01 e in the median, and by about 0.3 e at most, in perchlorates, where our DFT code's match a calculation with all the electrons."}, "notes": ["Sites are numbered by element in the order of the structure's list, and are given only where an element's atoms differ by 0.05 e or more.", "A Bader charge is not an oxidation state: in a salt it's usually smaller, and in an alloy it also counts how the atoms share the space.", "Our own script averages the atoms' charges, and gives any maximum of the density on a bond between two like atoms of a non-metal or metalloid to those atoms.", "The values leave out spin–orbit coupling."], "caution": "The crystal's structure or ground state is in some doubt; see the notes after the results.", "structure": {"cell": {"a": 10.112, "b": 10.165, "c": 10.524, "alpha": 107.45, "beta": 116.87, "gamma": 93.32}, "sites": [["Ca", "2i", 0.0232, 0.4407, 0.3368], ["Ca", "2i", 0.071, 0.6709, 0.161], ["Ca", "2i", 0.1552, 0.9101, 0.9771], ["Ca", "2i", 0.2992, 0.2841, 0.1855], ["Ca", "2i", 0.3947, 0.653, 0.4848], ["Ca", "2i", 0.3993, 0.8426, 0.8538], ["Bi", "2i", 0.0727, 0.8116, 0.5341], ["Bi", "2i", 0.189, 0.0734, 0.3326], ["Bi", "2i", 0.2507, 0.1655, 0.8215], ["Bi", "2i", 0.2926, 0.5572, 0.0138], ["Bi", "2i", 0.3484, 0.4248, 0.6478], ["Bi", "2i", 0.4793, 0.9305, 0.3051], ["O", "2i", 0.0248, 0.0636, 0.7223], ["O", "2i", 0.0722, 0.5858, 0.9231], ["O", "2i", 0.1029, 0.1203, 0.1382], ["O", "2i", 0.12, 0.4239, 0.5786], ["O", "2i", 0.1362, 0.769, 0.7366], ["O", "2i", 0.152, 0.6708, 0.4081], ["O", "2i", 0.1949, 0.3403, 0.9668], ["O", "2i", 0.2228, 0.8829, 0.22], ["O", "2i", 0.3015, 0.959, 0.6773], ["O", "2i", 0.3254, 0.4049, 0.4339], ["O", "2i", 0.3315, 0.0897, 0.9968], ["O", "2i", 0.3251, 0.606, 0.232], ["O", "2i", 0.3991, 0.8324, 0.0724], ["O", "2i", 0.4286, 0.1331, 0.3409], ["O", "2i", 0.441, 0.638, 0.7257]], "relaxed_in": "r²SCAN", "starting_structure": "a calculated one from the Materials Project"}, "values": {"mean_charges_e": {"Ca": 1.6, "Bi": 1.72, "O": -1.33}, "charges_of_unlike_sites_e": {"Bi1": 1.78, "Bi2": 1.75, "Bi3": 1.74, "Bi4": 1.68, "Bi5": 1.65, "Bi6": 1.73, "O1": -1.29, "O2": -1.34, "O3": -1.33, "O4": -1.33, "O5": -1.36, "O6": -1.36, "O7": -1.34, "O8": -1.29, "O9": -1.31, "O10": -1.36, "O11": -1.34, "O12": -1.32, "O13": -1.31, "O14": -1.31, "O15": -1.34}, "mean_basin_volumes_Å3": {"Ca": 12.3, "Bi": 22.6, "O": 16.0}}, "ground_state": {"method": "r²SCAN", "program": "our DFT code", "energy_above_hull_meV_per_atom": 7, "magnetic_order": "none"}, "notes_on_the_results": {"notes": ["The remaining notes are on the crystal's structure and ground state.", "Learned potentials relaxed some other structures of this formula and put them higher, and DFT didn't calculate them, so one may still be lower.", "Without spin–orbit coupling, a wide gap in r²SCAN of an oxide of Bi is typically within about 10% of the measured edge of absorption."]}, "run_times": {"this_property": ["Our DFT code, r²SCAN single point with Bader charges (54 atoms, 48 k-points): 50 s on 16 vCPUs (AMD EPYC)."]}}